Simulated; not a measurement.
{"formula": "Sc3SnC", "space_group": "Pm-3m", "property": "barrier to an atom's migration", "of": {"atom": "Sc", "mechanism": "vacancy", "path": "the easiest"}, "method": {"name": "r²SCAN in a supercell, on paths from nudged elastic bands in the learned potential PET-MAD", "program": "The DFT code, with UPET 0.3.1 and ASE 3.30 for the paths", "known_error": ""}, "notes": ["The barrier is the least energy, above the lowest form of one isolated vacancy, at which the hops that were found join into an endless path. The energy to make the vacancy, its binding to other defects, and zero-point motion are left out.", "The supercell has 80 atoms and repeats every 12.8 Å, with the crystal's lattice held. The vacancy is neutral, since the crystal is a metal.", "The potential's own figures and the size corrections come from structures that the learned potential PET-MAD relaxed and DFT didn't. The potential was trained on r²SCAN.", "Only hops between Sc's own sites were tried, though in an alloy a path through another element's may be lower.", "Each energy has its own size correction, for the strain between the defect and its periodic copies, which the potential finds in a cell of 320 atoms.", "The search follows a limited number of forms and hops, and can miss a lower path.", "Fixed settings of the search for hops, unless a run says otherwise: BFGS relaxes the defect's forms to 0.015 eV/Å or for 150 steps, whichever comes first. Each hop is first relaxed halfway along, in up to 5 of the roomiest ways past the atoms in between. Only hops that may bear on a barrier, and a few more, get a band, by one of those ways. Another way gets one only if its middle lies below that band's top, so a lower way can be missed. A band starts with 5 to 9 images between its ends, and has springs of 1 eV/Å² and the improved tangent. FIRE moves it to 0.3 eV/Å or for 25 steps, and then, with its top image climbing and looser limits for the others, to 0.04 eV/Å or for 80 steps. A band that passes a resting place is split there. A top image that hasn't settled is then moved on its own, by BFGS. A hop is given up if its ends relax to other places, if over 0.12 eV/Å is left on its top image, or if an atom jumps over 2.2 Å between images. In a larger cell BFGS relaxes each form and saddle to 0.01 eV/Å or for 110 steps, with a saddle kept from moving along its unstable mode, or along its band if none is found. It counts as lost there if its fastest atom's distance to one of its 4 nearest neighbours changes by over 0.3 Å. Any band still running 120 minutes into the search is stopped, and so is any relaxation at 180 minutes.", "Fixed settings of the denser bands in PET-MAD: up to 12 hops that still have no saddle, and may decide the easiest path or the barrier that was asked for, get such bands from two starts, and keep the lower. Those have 7 to 35 images between their ends, whatever number the run has set, and springs of 5 eV/Å². FIRE moves them whole for up to 250 steps, and only then do their top images climb, by BFGS. They are given up 220 minutes into the search, and in this potential the search's other two limits on time are 180 minutes longer than usual.", "Fixed settings of DFT's correction of a hop: it takes up to 10 quasi-Newton steps, which start from the potential's force constants and move no atom over 0.2 Å. They end once the next is predicted to change the energy by under 0.02 eV, or 0.06 after the last that is allowed, and that change is added. A saddle whose first forces reach 0.15 eV/Å (rms) is also tested by a step off it, if any step is left.", "The values leave out spin–orbit coupling."], "values": {"barrier_eV": 1.83, "path_crosses_the_crystal": "in all three directions", "hops_calculated_in_DFT": [{"between": "two Sc sites", "length_Å": 3.2, "direction": "along ⟨110⟩", "saddle_above_the_lowest_form_eV": 1.83}], "neighbours_of_the_moving_atom": {"at_the_limiting_saddle": "1 C at 2.06 Å and 2 Sn at 2.82 Å", "nearest_other_atom_there": "Sc at 3.04 Å", "nearest_C_there_had_they_not_moved": "1.95 Å", "nearest_C_when_it_is_on_its_lattice_site": "2 at 2.26 Å"}, "size_correction_in_the_barrier_eV": -0.03, "by_the_learned_potential_alone": {"barrier_eV": 1.65, "energies_along_the_limiting_hop_without_size_correction_eV": [0.0, 0.38, 1.22, 1.68, 1.21, 0.37, 0.0], "limiting_hop_bows_by_Å": 0.3}}, "structure": {"cell": {"a": 4.523}, "sites": [["Sc", "3c", 0, 0.5, 0.5], ["Sn", "1a", 0, 0, 0], ["C", "1b", 0.5, 0.5, 0.5]], "relaxed_in": "r²SCAN", "starting_structure": "a calculated one from the Materials Project"}, "ground_state": {"method": "r²SCAN", "program": "dft", "energy_above_hull_meV_per_atom": 0, "magnetic_order": "none"}, "notes_on_the_results": {"notes": ["On the potential's vacancy and saddle, r²SCAN found forces of 0.09 eV/Å (rms). Relaxing them in r²SCAN moved atoms by up to 0.03 Å. That took 1 step for the vacancy and 1 step for the saddle.", "Of 3 candidate hops, the potential has a finished band for 1. The search dropped 1 of the 3 beforehand, for lying over about 5 eV halfway or for sliding to another resting place. Those with no finished band include one of 4.52 Å along ⟨100⟩, whose roughly relaxed middle lies at 4.74 eV.", "In the supercell the potential has 1.68 eV for the saddle that limits its own easiest path, and on the same structures, with no atom moved, a second potential, PET-OMat, has 1.75 eV."]}, "run_times": {"this_property": ["The learned potential PET-MAD, relaxations and nudged elastic bands for a vacancy's hops, then single points of the smaller cell in PET-OMat (79 atoms, at least 1 path, minima and saddles relaxed again with 319 atoms): 2.6 min on 16 vCPUs (AMD EPYC).", "The learned potential PET-MAD, finite-difference Hessian to precondition DFT's steps, 2 runs (79 atoms): 2.4 min each on 4 vCPUs (AMD EPYC).", "r²SCAN single point, 4 runs (79 atoms, 4×4×4 k-mesh): 46 s to 2.5 min each on 16 vCPUs (AMD EPYC), summing to 6.5 min.", "Together these used 2.8 vCPU-hours."]}}